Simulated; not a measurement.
{"material": "amorphous SiO₂/largely crystalline HfO₂ with an oxide layer of 50% Eu and 50% Lu, at 10.9×10¹⁴ cations/cm²", "family": "thinner and thicker dipole layers between amorphous silica and largely crystalline hafnia", "design": {"dopant": "Eu", "codopant": "Lu", "share": 50, "cations": 12}, "added_cations_1e14_per_cm2": {"Eu": 5.44, "Lu": 5.44}, "method": "Learned potentials made this structure. NEP89 quenched the two films, and PET-MAD relaxed them, and then, with every mass set to 25 u, melted the middle of the stack at 5000 K, held it at 3200 K for 4.5 ps, cooled it to 1400 K in 9 ps and then to 100 K, and relaxed it. r²SCAN in VASP at 420 eV (PAW, Γ point, dipole correction) then relaxed it for up to 12 steps, towards 0.12 eV/Å. Atoms tagged 0 stayed where the potentials put them, and those tagged 2 moved as one body. A threshold shift is the vacuum step of a blank, which is the same stack with a layer of HfO₂, less this stack's. The learned potential is poor for open 4f shells, so it melted Y in place of Eu, and only the DFT relaxation tells the two apart. There Eu is trivalent, with its 4f electrons held in the core, so their levels are left out of the gap. Our DFT code has no PAW file of Eu, Gd or Yb with 4f in the core, so VASP calculated these cells. The undoped ones are our DFT code's. The blank's layer has as many cations as this one. What HSE06 adds to the blank is taken from a blank with eight. No cell was tested for whether bonds still join the silica to the hafnia.", "check_against_measurements": "At this dose the method failed its check. With La, Al and Y, mean shifts from the blank were 0.37 V off, where predicting no shift gives 0.29, though the three came out in the measured order. From the stack with no layer, which wasn't the check's zero, they were 0.20 V off. The measured values were interpolated or scaled from other doses, and the other elements and quantities are unchecked at this one. No measured shift was compared for Eu. No measured shift was compared for Lu.", "limits": "There is no silicon channel, gate metal or fixed charge, and the layer was put at the interface by hand. The potentials have no explicit long-range electrostatics. PET-MAD's energies favour large dipoles more than r²SCAN's do, so it probably exaggerates differences between layers. The slab's free faces can set its gap. The melt's height is fixed by an assumed volume for each oxide, which the added thickness mostly repeats.", "note": "This is one small glass. Its step scatters from glass to glass by 0.6 to 1.2 V, depending on the layer, so only the mean of many is a prediction. A state's shares are of its weight inside VASP's PAW spheres, and another division would give other shares.", "zero_of_the_shifts": "The blank only adds HfO₂ to HfO₂, which should shift nothing, yet its vacuum step lies 0.41 ± 0.05 V from that of the stack with no layer, for an unknown cause. So the zero of these shifts is unsure by about that much, and those from the blank were mostly more negative than the measured ones.", "threshold_shift_of_all_cells_V": {"mean": -0.545, "standard_error": 0.083, "cells": 128, "mean_from_the_stack_with_no_layer": -0.135}, "r2SCAN": {"vacuum_step_hafnia_less_silica_eV": -2.242, "slab_gap_eV": 3.484, "highest_filled_state_shares": {"Si": 0.01, "O": 0.97, "Hf": 0.0, "Eu": 0.0, "Lu": 0.01}, "lowest_empty_state_shares": {"Si": 0.0, "O": 0.13, "Hf": 0.86, "Eu": 0.0, "Lu": 0.0}, "threshold_shift_V": 0.893, "largest_force_left_eV_per_angstrom": 0.557, "dopants": {"Eu": {"effective_coordination_number": 6.01, "oxygen_bond_angstrom": 2.35, "share_of_its_oxygens_on_Si": 0.61, "share_of_its_oxygens_on_Hf": 0.58}, "Lu": {"effective_coordination_number": 4.87, "oxygen_bond_angstrom": 2.16, "share_of_its_oxygens_on_Si": 0.43, "share_of_its_oxygens_on_Hf": 0.57}}, "Si_O_Si_bridges": 37, "oxygens_on_one_Si": 22, "O_O_bonds": 0}, "structure_from_the_learned_potentials": {"cell_angstrom": [10.5, 10.5, 30.0], "elements": "Si O Si Si Si O O O O Si O O Si O O O O O Si O O Si O O Si Si O Si O Si O O O O Si O O Si O Si O O O Si Si O Si Si Si O Si O O O Si O O O O O O O O Si O O O O O Si O O O Hf Hf Hf Hf Hf Hf O Hf O Hf O O O O O Hf Hf O O O O Hf O O O Hf O O O O O Hf O O O O Hf Hf Hf Hf O O O O O O O O Hf O Hf O O O Hf O O O O Hf O O O O Hf O Hf O O Hf O Eu O Lu O Lu O Lu O O O Eu O Eu O Lu Eu O O O Lu Lu Eu O O O O O Eu O O", "tags": "111101100011101111100011001001100010010001111001001111000110010000110111121221211111212122211222211112121211212212112211112112211122112222221222111111111111111111111111111111", "positions_angstrom": [[9.44, 2.757, 15.821], [9.976, 1.888, 11.713], [6.46, 7.998, 11.759], [2.141, 6.964, 9.33], [8.864, 7.868, 6.304], [8.059, 0.925, 13.711], [1.228, 5.718, 9.687], [5.533, 2.681, 6.641], [7.373, 4.471, 6.001], [2.384, 2.802, 8.857], [3.058, 9.581, 12.468], [9.23, 3.84, 10.196], [8.652, 2.406, 10.853], [10.433, 10.126, 8.532], [3.634, 9.634, 9.833], [8.62, 1.303, 9.67], [9.618, 7.744, 10.195], [3.386, 1.781, 9.686], [8.246, 7.552, 9.423], [9.747, 3.645, 5.352], [7.304, 3.575, 8.445], [9.928, 2.061, 5.732], [5.314, 2.384, 15.93], [6.986, 9.823, 15.462], [4.35, 5.27, 8.761], [6.373, 3.944, 7.151], [2.275, 7.708, 10.81], [0.784, 9.171, 7.52], [3.167, 4.187, 8.642], [4.555, 7.676, 16.096], [0.873, 4.11, 12.071], [6.188, 0.344, 5.622], [8.029, 0.079, 7.468], [1.421, 7.861, 8.205], [0.941, 2.639, 11.452], [2.064, 2.247, 7.393], [4.922, 0.519, 7.975], [6.776, 5.734, 15.782], [10.311, 8.581, 6.383], [8.949, 4.845, 6.134], [3.718, 6.763, 8.84], [1.856, 1.661, 12.34], [9.706, 8.763, 16.315], [8.476, 4.546, 8.941], [4.451, 0.527, 9.523], [1.906, 10.106, 6.836], [2.13, 1.106, 6.26], [7.684, 9.864, 13.961], [5.07, 1.144, 6.475], [5.334, 5.141, 7.492], [3.483, 8.701, 11.144], [4.796, 7.849, 11.601], [5.346, 0.724, 10.828], [7.991, 5.915, 9.617], [7.746, 10.481, 5.862], [3.649, 1.097, 5.676], [9.071, 6.394, 5.629], [5.008, 4.989, 10.216], [7.451, 2.812, 11.776], [9.815, 1.931, 7.361], [0.899, 1.515, 5.261], [6.608, 4.851, 17.168], [9.45, 4.824, 7.691], [9.256, 0.728, 8.3], [8.181, 7.773, 7.789], [7.981, 8.925, 5.422], [3.91, 8.53, 14.848], [6.705, 9.225, 12.821], [8.751, 1.072, 5.145], [3.035, 9.694, 14.11], [7.032, 8.287, 10.248], [1.121, 2.754, 9.85], [2.135, 6.512, 21.298], [7.37, 9.304, 24.426], [1.416, 2.67, 17.24], [9.12, 6.72, 23.327], [5.617, 1.468, 23.325], [7.38, 4.03, 20.991], [5.617, 6.717, 23.328], [0.379, 6.15, 18.825], [6.364, 2.81, 17.658], [8.057, 7.478, 18.375], [0.746, 9.917, 16.845], [7.263, 9.398, 19.837], [2.116, 0.098, 24.796], [7.502, 2.761, 19.396], [0.372, 5.311, 22.848], [3.958, 0.52, 14.316], [0.369, 9.306, 24.427], [2.117, 6.718, 23.332], [0.365, 0.06, 22.843], [1.926, 1.681, 21.261], [0.652, 2.441, 19.195], [3.866, 0.055, 22.841], [0.368, 4.054, 24.429], [7.369, 2.581, 23.037], [2.116, 2.904, 24.852], [7.479, 5.491, 19.737], [1.134, 4.764, 14.019], [3.38, 6.665, 19.039], [6.7, 0.732, 18.002], [9.119, 8.155, 24.854], [5.729, 1.477, 21.187], [5.617, 0.096, 24.797], [7.345, 7.452, 20.295], [0.369, 7.836, 23.037], [9.948, 10.33, 18.392], [8.374, 5.993, 15.731], [9.116, 0.097, 24.802], [3.941, 2.148, 20.351], [9.119, 1.468, 23.326], [3.868, 9.304, 24.425], [0.516, 7.235, 20.497], [2.118, 8.158, 24.855], [2.65, 3.997, 20.476], [1.88, 3.221, 15.23], [7.37, 0.054, 22.841], [3.867, 7.83, 23.04], [5.552, 6.889, 21.132], [9.129, 7.203, 21.196], [2.532, 4.277, 17.494], [2.004, 6.226, 17.436], [0.368, 2.588, 23.034], [7.303, 0.825, 20.192], [1.292, 8.955, 20.119], [7.369, 7.831, 23.038], [9.115, 5.346, 24.798], [3.942, 5.567, 20.667], [2.202, 0.828, 17.22], [10.078, 3.695, 16.988], [5.618, 2.904, 24.851], [3.864, 5.303, 22.845], [0.766, 3.42, 20.909], [9.412, 4.087, 20.954], [7.366, 5.305, 22.843], [3.867, 2.581, 23.038], [5.616, 5.346, 24.801], [3.867, 4.053, 24.428], [9.12, 2.905, 24.854], [2.115, 1.47, 23.323], [6.077, 7.202, 15.805], [5.618, 8.155, 24.852], [7.368, 4.052, 24.426], [2.118, 5.347, 24.808], [8.846, 5.472, 17.974], [0.847, 6.069, 15.722], [9.744, 7.329, 14.76], [4.656, 8.771, 17.308], [10.223, 5.903, 11.063], [9.069, 1.185, 21.115], [0.405, 0.395, 20.279], [1.509, 9.844, 14.667], [1.88, 8.377, 17.446], [7.869, 2.637, 16.082], [5.087, 0.25, 16.27], [6.839, 6.576, 12.378], [4.993, 5.322, 12.289], [9.181, 9.226, 13.775], [8.091, 9.435, 17.552], [7.0, 2.862, 13.894], [3.67, 0.333, 19.666], [6.096, 4.889, 14.586], [5.313, 4.072, 20.846], [4.025, 1.469, 12.303], [3.282, 8.907, 19.045], [10.351, 0.774, 13.694], [4.634, 2.699, 18.584], [4.904, 3.15, 13.111], [3.041, 5.197, 13.661], [9.704, 3.246, 14.294], [0.02, 6.266, 13.135], [3.937, 4.08, 15.367], [3.724, 6.313, 16.271], [10.302, 1.327, 15.935]]}, "structure_after_r2SCAN": {"cell_angstrom": [10.5, 10.5, 30.0], "elements": "Si O Si Si Si O O O O Si O O Si O O O O O Si O O Si O O Si Si O Si O Si O O O O Si O O Si O Si O O O Si Si O Si Si Si O Si O O O Si O O O O O O O O Si O O O O O Si O O O Hf Hf Hf Hf Hf Hf O Hf O Hf O O O O O Hf Hf O O O O Hf O O O Hf O O O O O Hf O O O O Hf Hf Hf Hf O O O O O O O O Hf O Hf O O O Hf O O O O Hf O O O O Hf O Hf O O Hf O Eu O Lu O Lu O Lu O O O Eu O Eu O Lu Eu O O O Lu Lu Eu O O O O O Eu O O", "tags": "111101100011101111100011001001100010010001111001001111000110010000110111121221211111212122211222211112121211212212112211112112211122112222221222111111111111111111111111111111", "positions_angstrom": [[9.85, 2.797, 15.691], [10.052, 1.951, 11.691], [6.609, 8.112, 11.746], [2.171, 7.014, 9.351], [8.864, 7.868, 6.304], [8.36, 0.888, 13.615], [1.286, 5.759, 9.739], [5.533, 2.681, 6.641], [7.373, 4.471, 6.001], [2.384, 2.802, 8.857], [3.293, 9.652, 12.469], [9.282, 3.888, 10.162], [8.726, 2.45, 10.829], [10.433, 10.126, 8.532], [3.765, 9.666, 9.842], [8.651, 1.323, 9.676], [9.672, 7.676, 10.175], [3.403, 1.803, 9.684], [8.28, 7.558, 9.412], [9.747, 3.645, 5.352], [7.304, 3.575, 8.445], [9.928, 2.061, 5.732], [5.776, 2.481, 15.818], [7.317, 9.897, 15.496], [4.35, 5.27, 8.761], [6.373, 3.944, 7.151], [2.373, 7.789, 10.812], [0.784, 9.171, 7.52], [3.167, 4.187, 8.642], [5.035, 7.797, 15.959], [1.063, 4.128, 12.029], [6.188, 0.344, 5.622], [8.029, 0.079, 7.468], [1.421, 7.861, 8.205], [1.026, 2.654, 11.427], [2.064, 2.247, 7.393], [4.922, 0.519, 7.975], [7.222, 5.837, 15.59], [10.311, 8.581, 6.383], [8.949, 4.845, 6.134], [3.718, 6.763, 8.84], [1.959, 1.652, 12.284], [10.14, 8.876, 16.213], [8.46, 4.575, 8.933], [4.507, 0.588, 9.532], [1.906, 10.106, 6.836], [2.13, 1.106, 6.26], [7.874, 9.865, 13.959], [5.07, 1.144, 6.475], [5.334, 5.141, 7.492], [3.626, 8.733, 11.139], [4.95, 7.881, 11.572], [5.413, 0.849, 10.824], [7.936, 5.938, 9.586], [7.746, 10.481, 5.862], [3.649, 1.097, 5.676], [9.071, 6.394, 5.629], [5.112, 4.938, 10.14], [7.542, 2.928, 11.745], [9.815, 1.931, 7.361], [0.899, 1.515, 5.261], [7.09, 4.96, 16.993], [9.45, 4.824, 7.691], [9.256, 0.728, 8.3], [8.181, 7.773, 7.789], [7.981, 8.925, 5.422], [4.251, 8.558, 14.751], [6.812, 9.317, 12.838], [8.751, 1.072, 5.145], [3.364, 9.743, 14.113], [7.148, 8.412, 10.23], [1.115, 2.742, 9.824], [2.759, 6.74, 21.036], [7.948, 9.505, 24.14], [1.815, 2.766, 17.019], [9.698, 6.921, 23.041], [6.195, 1.669, 23.038], [7.962, 4.222, 20.732], [6.195, 6.918, 23.042], [0.952, 6.27, 18.723], [6.913, 2.949, 17.484], [8.434, 7.673, 18.126], [1.184, 9.966, 16.728], [7.907, 9.574, 19.724], [2.694, 0.3, 24.509], [8.045, 2.939, 19.205], [0.95, 5.512, 22.562], [4.163, 0.617, 14.371], [0.947, 9.508, 24.14], [2.695, 6.919, 23.045], [0.943, 0.262, 22.556], [2.526, 1.744, 20.972], [1.18, 2.481, 18.982], [4.444, 0.257, 22.554], [0.946, 4.256, 24.142], [7.947, 2.782, 22.75], [2.694, 3.106, 24.566], [8.004, 5.678, 19.512], [1.434, 4.835, 13.908], [3.953, 6.677, 18.808], [7.169, 0.885, 18.003], [9.697, 8.357, 24.568], [6.222, 1.585, 20.922], [6.195, 0.298, 24.511], [7.863, 7.627, 20.052], [0.947, 8.038, 22.75], [10.438, 10.448, 18.274], [8.819, 6.101, 15.521], [9.694, 0.298, 24.515], [4.461, 2.172, 20.065], [9.697, 1.67, 23.04], [4.446, 9.505, 24.139], [1.056, 7.381, 20.348], [2.696, 8.359, 24.569], [3.166, 4.111, 20.282], [2.236, 3.299, 15.07], [7.948, 0.255, 22.555], [4.445, 8.031, 22.753], [6.07, 7.056, 20.869], [9.657, 7.361, 20.946], [2.921, 4.362, 17.32], [2.493, 6.326, 17.255], [0.946, 2.79, 22.748], [7.865, 0.994, 20.001], [1.827, 9.101, 19.971], [7.947, 8.032, 22.751], [9.693, 5.548, 24.512], [4.509, 5.639, 20.413], [2.67, 0.929, 16.994], [10.498, 3.747, 16.85], [6.196, 3.106, 24.565], [4.442, 5.505, 22.559], [1.297, 3.522, 20.622], [10.006, 4.324, 20.637], [7.944, 5.506, 22.557], [4.445, 2.783, 22.751], [6.194, 5.547, 24.514], [4.445, 4.254, 24.142], [9.698, 3.106, 24.568], [2.693, 1.671, 23.037], [6.527, 7.298, 15.596], [6.196, 8.357, 24.565], [7.946, 4.254, 24.14], [2.696, 5.549, 24.521], [9.413, 5.67, 17.747], [1.212, 6.167, 15.667], [10.167, 7.46, 14.63], [5.118, 8.804, 17.241], [10.288, 5.883, 11.068], [9.669, 1.454, 20.902], [0.905, 0.502, 20.099], [1.808, 9.755, 14.644], [2.381, 8.484, 17.399], [8.305, 2.612, 16.037], [4.973, 0.603, 16.792], [7.078, 6.696, 12.31], [5.258, 5.346, 12.193], [9.334, 9.146, 13.67], [8.463, 9.63, 17.337], [7.169, 2.751, 13.907], [4.304, 0.373, 19.199], [6.523, 4.95, 14.44], [5.885, 4.184, 20.524], [4.136, 1.525, 12.342], [3.812, 8.835, 18.992], [10.616, 0.668, 13.564], [5.06, 2.691, 18.27], [5.02, 3.186, 13.153], [3.294, 5.341, 13.558], [10.047, 3.328, 14.19], [0.374, 6.37, 13.043], [4.322, 4.189, 15.25], [4.194, 6.42, 16.149], [10.74, 1.387, 15.814]]}, "run_times": ["melt and quench of 2 cells with the learned potential PET-MAD, 64 runs (174 atoms): 2,977 to 5,186 s each on 4 vCPUs (AMD EPYC, Intel Xeon).", "r²SCAN relaxation in VASP, 128 runs (174 atoms): 2,202 to 7,858 s each on 16 vCPUs (AMD EPYC, Intel Xeon).", "HSE06 single point in VASP, 4 runs (174 atoms): 1,638 to 2,605 s each on 16 vCPUs (AMD EPYC, Intel Xeon)."]}